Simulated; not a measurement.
{"material": "P3₁21 GeO₂(10-10) on Im-3m W(110)", "what": "A dielectric film's permittivity, and the inverse capacitance of its ideal interface, calculated in r²SCAN+rVV10", "check_against_measurements": "The interface capacitance from this method failed its check against measurements, so it is only an ideal, abrupt interface's and shouldn't be taken for a real device's. On six measured capacitors it did worse than guessing, being about 60 m²/F too low for two of amorphous Al₂O₃, for which sapphire stood in, and from 7 too low to 9 too high for the others. The permittivities were far better than guessing, but also missed the bars that were set beforehand: the static one through a few crystals with soft modes, and the electronic one narrowly.", "cell": {"method": "Both lattices are from r²SCAN+rVV10 in VASP, and the electrode is strained to fit the film. This is the pair's smallest fit, whose faces needn't be those that would grow. The learned potential PET-MAD, with D3's dispersion, relaxed 32 placings and chose the endings and how the two lie. r²SCAN+rVV10 in our DFT code then relaxed the stack to 0.01 eV/Å, within any symmetry that it nearly had, and with the electrode's last 3 Å held where that potential left it. The DFT runs have no spin. It wasn't searched for unstable modes, and nothing tests whether the two would react.", "film": {"bulk_lattice_lengths_A": [4.927, 4.927, 5.651], "atoms": 135, "thickness_between_outer_atoms_A": 20.1, "plane_at_the_interface_before_relaxing": "6 O"}, "electrode": {"bulk_lattice_lengths_A": [3.159, 3.159, 3.159], "atoms": 60, "thickness_between_outer_atoms_A": 9.1, "plane_at_the_interface_before_relaxing": "12 W", "strain_in_the_plane": "+3.3% and −4.5%"}, "shortest_distance_across": "2.10 Å, from the electrode's W to the film's O"}, "definitions": "The permittivity is along the film's normal. For a film of thickness t, 1/C per area is t/(ε ε₀) plus this one interface's inverse capacitance, and a capacitor's other interface adds its own. t counts from where the film would begin if all its atoms had the density of its middle, and each Å by which that plane is moved into the film adds 11.29/ε m²/F. A negative value only means that the film acts thinner than t. The added oxide thickness is the same quantity in Å of SiO₂. The electrode's imperfect screening is included. A small part of that, the Fermi level's rise within its bands, was worked out from its levels outside the program. Here t counts from 1.07 Å above the electrode's highest atom. Our DFT code's own output counts t from the input's dielectric_boundary, midway between the two sides, and lacks that small part, so it prints another value.", "with_relaxed_ions": {"method": "r²SCAN+rVV10, on 5×2 k-points with 0.15 eV of Gaussian smearing. A charged sheet over the film draws in 3×10¹² electrons per cm², and the values come from a straight line through the potential's change in the film. The ions relax in its field, at 0 K, with the film free along its normal and in shear but clamped in its plane. Constant forces cancel those that the first relaxation left.", "program": "Our DFT code (PAW, 500 eV)", "known_error": "The permittivity was a median of 4% from measurements at room temperature, on 39 crystals, but four of the five measured above 30 came out 18 to 110% too high. The inverse capacitance failed its check, and in trials on about 40 stacks a thicker film, a tighter relaxation or an electrode's finer k-mesh moved it by up to 0.8 m²/F, but for one that then fell into another structure.", "errors_from_the_lines_bend_and_any_leak_alone": {"permittivity": 0.03, "inverse_capacitance_m2_per_F": 0.09}, "static_permittivity": 6.42, "inverse_interface_capacitance_m2_per_F": -0.9, "added_oxide_thickness_A": -0.3}, "with_frozen_ions": {"method": "r²SCAN+rVV10, on 5×2 k-points with 0.15 eV of Gaussian smearing. A charged sheet over the film draws in 3×10¹² electrons per cm², and the values come from a straight line through the potential's change in the film. The ions are frozen.", "program": "Our DFT code (PAW, 500 eV)", "known_error": "The permittivity was 5% too high on average, against 36 measured crystals. This inverse capacitance wasn't compared with measurements. A k-mesh twice as fine moved it by up to 0.3 m²/F on ten electrodes. VASP repeated it within 0.5 on five of the six stacks that had a value in both codes.", "errors_from_the_lines_bend_and_any_leak_alone": {"permittivity": 0.02, "inverse_capacitance_m2_per_F": 0.2}, "electronic_permittivity": 2.99, "inverse_interface_capacitance_m2_per_F": -2.9, "added_oxide_thickness_A": -1.0}, "bulk_crystal": {"method": "The dielectric response of the film's bulk crystal in r²SCAN+rVV10, along the film's normal, at 0 K and in a fixed cell", "program": "our DFT code", "known_error": "Against measurements, the electronic value was 5% too high on average (41 crystals). The static one was a median of 5% off (43), but up to 60% too high where a mode is soft, and over three times too high in rutile.", "pressure_at_this_lattice_GPa": -0.1, "static_permittivity": 6.02, "electronic_permittivity": 2.99}, "structure": {"about": "As relaxed above. The first 135 atoms are the film's.", "cell_in_the_plane_A": [[0.0, 5.651], [-14.782, 0.0]], "symbols": "O Ge O O O Ge Ge O O O Ge O O O Ge Ge O O O Ge O O O Ge Ge O O O Ge O O O Ge Ge O O O Ge O O O Ge Ge O O O Ge O O O Ge Ge O O O Ge O O O Ge Ge O O O Ge O O O Ge Ge O O O Ge O O O Ge Ge O O O Ge O O O Ge Ge O O O Ge O O O Ge Ge O O O Ge O O O Ge Ge O O O Ge O O O Ge Ge O O O Ge O O O Ge Ge O O O Ge O O O Ge Ge O O W W W W W W W W W W W W W W W W W W W W W W W W W W W W W W W W W W W W W W W W W W W W W W W W W W W W W W W W W W W W", "positions_A": "-6.41 0.40 36.39; -10.65 1.74 35.51; -5.89 3.22 36.41; -9.00 1.31 35.14; -8.15 4.27 35.01; -6.51 4.55 35.47; -8.96 5.52 34.11; -5.66 4.91 33.95; -6.43 2.15 33.96; -8.29 0.38 32.59; -7.22 1.77 32.47; -8.11 3.23 32.11; -6.09 1.33 31.22; -5.42 4.23 30.78; -8.70 3.74 30.55; -6.24 -0.03 30.12; -7.88 5.10 29.83; -8.51 2.32 29.53; -5.62 0.48 28.58; -9.53 1.85 28.20; -5.61 3.24 27.82; -8.49 1.35 26.89; -7.89 4.21 26.50; -6.23 3.73 26.27; -8.69 -0.03 25.84; -5.41 5.13 25.61; -6.06 2.36 25.19; -8.05 0.44 24.29; -7.10 1.85 23.89; -8.15 3.19 23.51; -6.08 1.34 22.57; -5.44 4.17 22.36; -8.76 3.71 21.96; -6.25 5.53 21.62; -7.91 5.11 21.36; -8.62 2.37 20.86; -5.52 0.27 20.08; -9.56 1.85 19.50; -5.90 3.00 19.48; -8.46 1.42 18.22; -7.97 4.30 18.32; -6.42 3.61 17.95; -8.49 -0.04 17.17; -5.34 4.79 17.13; -6.39 2.62 16.36; -1.48 0.40 36.39; -5.72 1.74 35.51; -0.96 3.22 36.41; -4.07 1.31 35.14; -3.23 4.27 35.01; -1.58 4.55 35.47; -4.04 5.52 34.11; -0.73 4.91 33.95; -1.50 2.15 33.96; -3.36 0.38 32.59; -2.29 1.77 32.47; -3.18 3.23 32.11; -1.16 1.34 31.22; -0.49 4.23 30.79; -3.77 3.74 30.55; -1.31 -0.02 30.12; -2.94 5.10 29.83; -3.59 2.33 29.53; -0.69 0.49 28.58; -4.61 1.86 28.20; -0.64 3.27 27.86; -3.58 1.36 26.89; -2.94 4.22 26.56; -1.28 3.75 26.31; -3.75 -0.05 25.86; -0.47 5.15 25.62; -1.09 2.35 25.28; -3.10 0.44 24.32; -2.13 1.85 23.98; -3.16 3.22 23.62; -1.13 1.40 22.63; -0.49 4.28 22.35; -3.78 3.71 22.07; -1.33 5.63 21.62; -2.98 5.12 21.43; -3.61 2.34 21.00; -0.70 0.50 20.08; -4.68 1.76 19.75; -0.90 3.31 19.47; -3.93 1.58 18.21; -2.94 4.66 18.39; -1.43 3.93 17.94; -3.65 0.13 17.20; -0.43 5.16 17.08; -1.67 2.76 16.61; -11.34 0.40 36.40; -0.80 1.75 35.51; -10.82 3.22 36.41; -13.93 1.31 35.14; -13.08 4.27 35.01; -11.44 4.55 35.48; -13.89 5.52 34.11; -10.59 4.91 33.95; -11.35 2.15 33.96; -13.22 0.38 32.59; -12.15 1.77 32.48; -13.03 3.24 32.12; -11.01 1.33 31.22; -10.35 4.23 30.78; -13.62 3.74 30.56; -11.16 -0.02 30.12; -12.80 5.10 29.83; -13.43 2.32 29.55; -10.55 0.49 28.57; -14.45 1.86 28.21; -10.50 3.26 27.84; -13.41 1.36 26.90; -12.80 4.23 26.53; -11.14 3.74 26.29; -13.60 -0.02 25.85; -10.35 5.14 25.60; -10.95 2.34 25.26; -12.99 0.49 24.30; -11.98 1.88 23.93; -12.96 3.29 23.62; -10.95 1.41 22.60; -10.40 4.25 22.18; -13.61 3.82 22.09; -11.16 0.04 21.54; -12.84 5.23 21.40; -13.47 2.43 21.04; -10.54 0.46 19.96; -14.58 1.97 19.78; -10.70 3.13 19.08; -13.72 1.79 18.30; -12.86 4.82 18.36; -11.39 4.09 17.84; -13.55 0.40 17.21; -10.37 5.39 17.13; -11.81 3.15 16.33; -7.91 5.13 6.00; -6.68 0.43 8.16; -7.91 5.13 10.41; -6.65 0.43 12.65; -7.93 5.22 14.76; -5.45 4.19 6.00; -4.22 5.14 8.16; -5.45 4.19 10.41; -4.23 5.12 12.65; -5.44 4.23 15.08; -2.98 3.25 6.00; -1.75 4.19 8.16; -2.99 3.25 10.42; -1.76 4.18 12.68; -2.97 3.29 14.90; -7.91 2.31 6.00; -6.68 3.25 8.16; -7.91 2.31 10.42; -6.69 3.25 12.68; -7.93 2.36 14.86; -5.45 1.37 6.00; -4.22 2.31 8.16; -5.45 1.37 10.42; -4.23 2.34 12.70; -5.42 1.37 14.84; -2.98 0.43 6.00; -1.75 1.37 8.16; -2.99 0.43 10.42; -1.74 1.38 12.65; -3.04 0.38 14.78; -0.52 5.13 6.00; -14.07 0.43 8.16; -0.53 5.13 10.42; -14.08 0.43 12.66; -0.53 5.17 14.90; -12.84 4.19 6.00; -11.61 5.14 8.16; -12.85 4.19 10.42; -11.61 5.14 12.68; -12.86 4.22 14.81; -10.38 3.25 6.00; -9.15 4.19 8.16; -10.38 3.26 10.41; -9.15 4.19 12.63; -10.36 3.12 14.79; -0.52 2.31 6.00; -14.07 3.25 8.16; -0.53 2.31 10.41; -14.07 3.25 12.68; -0.54 2.27 14.91; -12.84 1.37 6.00; -11.61 2.31 8.16; -12.84 1.37 10.41; -11.60 2.30 12.65; -12.86 1.31 14.95; -10.38 0.43 6.00; -9.15 1.37 8.16; -10.38 0.43 10.41; -9.15 1.37 12.63; -10.39 0.35 14.94"}, "run_times": ["structure search with the learned potential PET-MAD and D3 (195 atoms): 550 s on 16 vCPUs (Intel Xeon).", "r²SCAN+rVV10 relaxation of the stack in our DFT code (195 atoms): 751 s on 32 vCPUs (AMD EPYC).", "r²SCAN+rVV10 gating of the stack with frozen ions in our DFT code (195 atoms): 933 s on 32 vCPUs (AMD EPYC).", "r²SCAN+rVV10 gating of the stack with relaxed ions in our DFT code (195 atoms): 4,104 s on 60 vCPUs (Intel Xeon).", "r²SCAN+rVV10 dielectric response of the bulk crystal in our DFT code (9 atoms): 50 s on 16 vCPUs (AMD EPYC)."]}